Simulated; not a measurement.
{"formula": "Sc4CuC2", "space_group": "Cmcm", "property": "relaxed structure and formation energy", "method": {"name": "r²SCAN", "program": "dft", "known_error": "On alloys and other crystals with few anions or none in our tests, it missed measured formation enthalpies by 0.05 eV per atom and volumes by 1.5% on average. Its competing phases and elements may have used any of our builds. Put on one zero, their energies agreed within 0.13 meV per atom in nine of ten, but about one magnetic run in fifty ended in another state."}, "notes": ["A learned potential took the relaxation's first steps, and DFT finished it. No distortion of lower symmetry was looked for, except any that an order of spins or orbitals brings, so the crystal may be unstable against one.", "The hull is built from a list of measured and predicted phases of these elements, in the same method. Most of those were relaxed by a learned potential and then loosely by DFT, which in a few left the potential's cell as it was.", "In our tests the cohesive energies of 22 transition metals missed by 0.4 eV per atom on average, and a compound carries its elements' errors in proportion.", "The states at the Fermi level are averaged over about 0.1 eV.", "A label such as Sc1 counts that element's sites, in the structure's order.", "The formation energy is relative to hcp Sc (ferromagnetic in r²SCAN, unlike the real metal; the moments lower that metal by about 40 meV per Sc atom), fcc Cu and graphite.", "Our list of phases has no other structure of this formula, so none was compared.", "r²SCAN can give a metal moments that are too large, or that the real one lacks, and can choose the wrong order."], "structure": {"cell": {"a": 3.401, "b": 11.108, "c": 11.903}, "sites": [["Sc", "4a", 0, 0, 0], ["Sc", "4c", 0, 0.4336, 0.25], ["Sc", "8f", 0, 0.2627, 0.6034], ["Cu", "4c", 0, 0.1183, 0.25], ["C", "8f", 0, 0.3653, 0.0639]], "relaxed_in": "r²SCAN", "before_relaxation": {"source": "a calculated one from the Alexandria database", "space_group": "Cmcm", "cell": {"a": 3.402, "b": 11.104, "c": 11.975}, "sites": [["Sc", "4a", 0, 0, 0], ["Sc", "4c", 0, 0.4314, 0.25], ["Sc", "8f", 0, 0.2637, 0.6031], ["Cu", "4c", 0, 0.1196, 0.25], ["C", "8f", 0, 0.3661, 0.0646]]}}, "values": {"formation_energy_eV_per_atom": -0.436, "energy_above_hull_meV_per_atom": 99, "cohesive_energy_eV_per_atom": 5.47, "band_gap_eV": 0.0, "states_at_fermi_level_per_eV_per_atom": 0.48, "unenhanced_sommerfeld_coefficient_mJ_per_K2_per_mol_of_atoms": 1.14, "density_g_per_cm3": 3.95, "volume_Å3_per_atom": 16.06, "magnetic_order": "antiferromagnetic", "kind_of_order_is_decided_in_this_method": true, "net_moment_μB_per_formula_unit": 0.0, "dimensions_of_bonding": 3, "is_polar": false, "nearest_neighbours_Å": {"Sc–C": 2.27, "Sc–Cu": 2.67}, "neighbours": {"Sc1": "4 C at 2.39 Å, 12 Sc at 3.17 to 3.51 Å and 2 Cu at 3.25 Å", "Sc2": "2 C at 2.34 Å (142° apart), 2 Cu at 2.67 Å and 10 Sc (4 at 3.27, 2 at 3.40 and 4 at 3.51 Å) [1 more Cu at 3.50 Å]", "Sc3": "3 C (2 at 2.27 and 1 at 2.29 Å), 2 Cu at 2.77 Å and 10 Sc at 3.01 to 3.49 Å", "Cu": "8 Sc (2 at 2.67, 4 at 2.77 and 2 at 3.25 Å)", "C": "6 Sc at 2.27 to 2.39 Å [CSc₆ octahedron, angles 82 to 97°]"}, "shortest_distances_of_other_pairs_Å": {"Cu–Cu": 3.4}, "lowest_mixture_of_other_formulas": [{"formula": "Sc2C", "space_group": "R-3m", "share_of_atoms": 0.5, "formation_energy_eV_per_atom": -0.579, "structure_is_by_analogy": true}, {"formula": "Sc3Cu3C", "space_group": "Fd-3m", "share_of_atoms": 0.333, "formation_energy_eV_per_atom": -0.416, "structure_is_by_analogy": true}, {"formula": "Sc4C3", "space_group": "I-43d", "share_of_atoms": 0.167, "formation_energy_eV_per_atom": -0.641, "structure_is_from": "the Materials Project"}], "energy_above_that_mixture_meV_per_atom": 99}, "notes_on_the_results": {"notes": ["Through its 4 C, Sc1 shares edges with 4 Sc, and corners with 12 Sc (Sc–C–Sc 92 to 173°). Through its 2 C, Sc2 shares corners with 10 Sc (Sc–C–Sc 90 to 169°). Through its 3 C, Sc3 shares edges with 3 Sc, and corners with 9 Sc (Sc–C–Sc 90 to 173°). That count leaves out Cu."]}, "run_times": {"relaxation_and_ground_state": ["The learned potential PET-MAD, first guess at the structure, which DFT may not use (14 atoms): 10 s on 4 vCPUs (AMD EPYC).", "r²SCAN single point, 2 runs (14 atoms): 14 s (180 k-points, light settings) and 26 s (48 k-points, spin-polarised) on 4 vCPUs (Intel Xeon).", "r²SCAN single point, 17 runs (spin-polarised): from 9 s (14 atoms, 180 k-points, light settings) to 72 s (28 atoms, 80 k-points, light settings) on 16 vCPUs, summing to 9.3 min.", "r²SCAN relaxation, 2 runs (spin-polarised): 43 s (14 atoms, 192 k-points, 5 steps) and 45 s (28 atoms, 96 k-points, 4 steps) on 16 vCPUs (Intel Xeon).", "r²SCAN single point with band energies (28 atoms, 240 k-points, bands at 129 k-points, spin-polarised): 3.0 min on 16 vCPUs (Intel Xeon).", "Together these used 3.7 vCPU-hours."]}}